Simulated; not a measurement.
{"formula": "SrCuMnS3", "space_group": "P2_1/m", "property": "magnetic moments under pressure", "method": {"name": "r²SCAN, from cells of slightly less and more volume with the shape and atoms relaxed, at 0 K", "program": "dft", "known_error": "In our tests of r²SCAN on three strongly magnetic metals, the net moment's fall with pressure was within 12% of the measured one in two of them, but three times too small in YFe₂, and in 29 crystals whose d ln m/d ln V was 1 or more, another meta-GGA found no magnetic order in half, and typically differed by a factor of two in the rest."}, "notes": ["The remaining notes are on the crystal's structure and ground state.", "Without a U, r²SCAN can turn an insulating sulfide or selenide with moments into a metal, as r²SCAN did GaV₄S₈ in our tests, though most such metals had no gap in HSE06 either.", "r²SCAN can give a metal moments that are too large, or that the real one lacks, and can choose the wrong order."], "caution": "Some of these results are doubtful; see the notes after them.", "values": {"log_moment_slope_with_log_volume": 0.43, "hydrostatic_bulk_modulus_GPa": 60.0}, "structure": {"cell": {"a": 3.826, "b": 9.414, "c": 6.635, "beta": 105.19}, "sites": [["Sr", "2e", 0.2686, 0.25, 0.5027], ["Cu", "2e", 0.543, 0.25, 0.065], ["Mn", "2a", 0, 0, 0], ["S", "2e", 0.9489, 0.25, 0.8685], ["S", "4f", 0.342, 0.5497, 0.7364]], "relaxed_in": "r²SCAN", "starting_structure": "a calculated one from the Alexandria database"}, "ground_state": {"method": "r²SCAN", "program": "dft", "energy_above_hull_meV_per_atom": 59, "magnetic_order": "ferromagnetic", "kind_of_order_is_decided_in_this_method": false}, "notes_on_the_results": {"notes": ["With 2% less and more volume (steps of 0.02 in ln V), and the shape and atoms relaxed, in the same magnetic order, the pressure changes by +1.26 and −1.14 GPa, which is a bulk modulus of 60.0 GPa. Each 1% of volume changes a by 0.30%, b by 0.27% and c by 0.36%, and the angles too.", "The integral of the spin density's size, which is 0.78 μB per atom, changes by −0.85% when squeezed and by +0.86% when stretched, so d ln m/d ln V is 0.43. The net moment changes by −0.001 and 0.000 μB per formula unit.", "Its elastic constants didn't settle whether the structure is mechanically stable, and these results are for it with its symmetry kept.", "The remaining notes are on the crystal's structure and ground state.", "The magnetic order is undecided, since the lowest states are too close to rank with confidence."]}, "run_times": {"this_property": ["r²SCAN relaxation in a fixed cell, 9 runs (12 atoms, 416 k-points, spin-polarised): from 50 s (2 steps) to 92 s (3 steps) on 16 vCPUs (Intel Xeon), summing to 11 min."]}}